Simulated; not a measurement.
{"formula": "Ba2Ag3Sn5", "space_group": "P-4m2", "property": "relaxed structure and formation energy", "method": {"name": "r²SCAN", "program": "dft", "known_error": "On alloys and other crystals with few anions or none in our tests, it missed measured formation enthalpies by 0.05 eV per atom and volumes by 1.5% on average. Its competing phases and elements may have used any of our builds. Put on one zero, their energies agreed within 0.13 meV per atom in nine of ten, but about one magnetic run in fifty ended in another state."}, "notes": ["A learned potential took the relaxation's first steps, and DFT finished it. No distortion of lower symmetry was looked for, except any that an order of spins or orbitals brings, so the crystal may be unstable against one.", "The values with spin–orbit coupling rest on a further run, with no atom moved. All the others leave it out.", "The hull is built from a list of measured and predicted phases of these elements, in the same method. Most of those were relaxed by a learned potential and then loosely by DFT, which in a few left the potential's cell as it was.", "In our tests the cohesive energies of 22 transition metals missed by 0.4 eV per atom on average, and a compound carries its elements' errors in proportion.", "The states at the Fermi level are averaged over about 0.1 eV.", "A label such as Ag1 counts that element's sites, in the structure's order.", "The formation energy is relative to bcc Ba, fcc Ag and grey Sn.", "r²SCAN puts grey tin, the reference for Sn, about 0.1 eV per atom too far below white tin, the metal (against the real difference in Mehl et al., arXiv:2010.07168). So a metal's formation energy can be about 0.1 eV too high for each Sn atom, as our fit to measured intermetallics also finds, with a wide scatter. That changes its energy above the hull only where elemental Sn is a competing phase."], "structure": {"cell": {"a": 5.12, "c": 11.011}, "sites": [["Ba", "2g", 0, 0.5, 0.2328], ["Ag", "1a", 0, 0, 0], ["Ag", "2g", 0, 0.5, 0.8948], ["Sn", "1b", 0.5, 0.5, 0], ["Sn", "1c", 0.5, 0.5, 0.5], ["Sn", "1d", 0, 0, 0.5], ["Sn", "2g", 0, 0.5, 0.6434]], "relaxed_in": "r²SCAN", "before_relaxation": {"source": "a calculated one from the Alexandria database", "space_group": "P-4m2", "cell": {"a": 5.148, "c": 11.141}, "sites": [["Ba", "2g", 0, 0.5, 0.2333], ["Ag", "1a", 0, 0, 0], ["Ag", "2g", 0, 0.5, 0.8934], ["Sn", "1b", 0.5, 0.5, 0], ["Sn", "1c", 0.5, 0.5, 0.5], ["Sn", "1d", 0, 0, 0.5], ["Sn", "2g", 0, 0.5, 0.6444]]}}, "values": {"formation_energy_eV_per_atom": -0.351, "energy_above_hull_meV_per_atom": 87, "cohesive_energy_eV_per_atom": 3.25, "band_gap_eV": 0.0, "states_at_fermi_level_per_eV_per_atom": 0.31, "unenhanced_sommerfeld_coefficient_mJ_per_K2_per_mol_of_atoms": 0.74, "density_g_per_cm3": 6.86, "volume_Å3_per_atom": 28.86, "magnetic_order": "none", "formation_energy_with_spin_orbit_eV_per_atom": -0.351, "band_gap_with_spin_orbit_eV": 0.0, "states_at_fermi_level_with_spin_orbit_per_eV_per_atom": 0.32, "dimensions_of_bonding": 3, "is_polar": false, "nearest_neighbours_Å": {"Ag–Sn": 2.77, "Ag–Ag": 2.81, "Sn–Sn": 3.01, "Ba–Ag": 3.62}, "neighbours": {"Ba": "7 Ag (2 at 3.62, 1 at 3.72 and 4 at 3.88 Å) and 10 Sn (2 at 3.62, 4 at 3.87 and 4 at 3.90 Å) [1 more Sn at 4.52 Å]", "Ag1": "4 Ag at 2.81 Å, 4 Sn at 3.62 Å and 4 Ba at 3.62 Å", "Ag2": "3 Sn (1 at 2.77 and 2 at 2.81 Å), 2 Ag at 2.81 Å and 5 Ba (1 at 3.72 and 4 at 3.88 Å)", "Sn1": "4 Ag at 2.81 Å and 4 Ba at 3.62 Å [4 more Ag at 3.62 Å]", "Sn2 and Sn3": "8 Sn (4 at 3.01 and 4 at 3.62 Å) and 4 Ba at 3.90 Å", "Sn4": "1 Ag at 2.77 Å, 4 Sn at 3.01 Å and 4 Ba at 3.87 Å [1 more Ba at 4.52 Å]"}, "lowest_mixture_of_other_formulas": [{"formula": "Ba3Ag4Sn8", "space_group": "C2/m", "share_of_atoms": 0.75, "formation_energy_eV_per_atom": -0.44, "structure_is_by_analogy": true}, {"formula": "BaAg2Sn2", "space_group": "I4/mmm", "share_of_atoms": 0.25, "formation_energy_eV_per_atom": -0.432, "structure_is_from": "the Materials Project"}], "energy_above_that_mixture_meV_per_atom": 87}, "notes_on_the_results": {"notes": ["Another structure of this formula, one from Alexandria in space group Ibam, lies 86 meV per atom below the crystal. That structure has a formation energy of −0.437 eV per atom and 27.8 Å³ per atom, and is listed with 20 atoms in its primitive cell. On its own mesh of k-points, that structure's gap is zero in r²SCAN.", "No lower state came from starting with parallel spins."]}, "run_times": {"relaxation_and_ground_state": ["The learned potential PET-MAD, first guess at the structure, which DFT may not use (10 atoms): 9 s on 4 vCPUs (Intel Xeon).", "r²SCAN single point, 5 runs (10 atoms): from 20 s (128 k-points, light settings) to 43 s (294 k-points) on 4 vCPUs (Intel Xeon), summing to 2.5 min.", "r²SCAN relaxation (10 atoms, 128 k-points, 5 steps): 23 s on 16 vCPUs (Intel Xeon).", "r²SCAN single point with band energies (10 atoms, 192 k-points, bands at 102 k-points): 11 s on 16 vCPUs (AMD EPYC).", "r²SCAN single point with density of states (10 atoms, 64 k-points, 512-point k-mesh for the density of states): 37 s on 4 vCPUs (Intel Xeon).", "r²SCAN+SOC single point with density of states (10 atoms, 64 k-points, 512-point k-mesh for the density of states): 64 s on 16 vCPUs (Intel Xeon).", "Together these used 39 vCPU-minutes."]}}